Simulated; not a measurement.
{"formula": "Ca3Au2Zn", "space_group": "P4/mmm", "property": "optical response and colour of a metal", "method": {"name": "r²SCAN", "program": "dft", "known_error": "In our tests on 21 metals, its reflectance near 633 nm missed the measured one by 4 percentage points in the median, but by 19 to 28 in copper, TiN and AuAl₂, and in an earlier test by 38 in VN."}, "notes": ["The spectrum is that of independent particles, without local fields or spin–orbit coupling. The free electrons' damping isn't calculated, but taken as 0.1 eV. The transitions between bands are smeared by 0.1 eV, and their lifetimes, which would smooth peaks and dips, are left out.", "A reflectance is a flat surface's at normal incidence, and the colour is that of its mirror reflection in daylight. They and ε are means over polarisations. The film is free-standing and has that mean ε, and the sunlight is AM1.5G. The sphere is far smaller than the wavelength, and a value for a range is a mean over photon energy. The dip is the lowest clear local minimum from 390 to 750 nm, and its place is only rough.", "r²SCAN puts the filled d bands of Au too high, so any transitions from them begin too low, in a true metal by some tenths of an eV.", "The lowest plasmon is taken as the first energy at which ε₁ rises through zero with an ε₂ under 2, or under 5 if that zero is sharp. The strongest peak of energy loss can lie far higher. Over 8 eV ε₁ often grazes zero, so the plasmon can be many eV wide, and another zero could have counted. Its energy hasn't been tested against measurement."], "caution": "The crystal's structure or ground state is in some doubt; see the notes after the results.", "values": {"unscreened_plasma_energy_of_free_electrons_eV": 6.26, "polarisation_of_plasmon_and_onset": "none, as they are those of the mean ε", "lowest_plasmon_eV": 10.86, "interband_onset_eV": null, "reflectance_percent": {"450 nm": 40, "550 nm": 46, "633 nm": 72, "650 nm": 75}, "permittivity_at_633_nm": {"ε1": -6.6, "ε2": 3.6}, "dip_in_reflectance": {"wavelength_nm": 490, "reflectance_percent": 35}, "interband_ε2": {"0.5 eV": 28, "0.75 eV": 15, "1 eV": 6.5, "1.25 eV": 4.3, "1.5 eV": 3.7, "2 eV": 3.1, "3 eV": 6.6, "5 eV": 5.0}, "plasmonic_quality_−ε1/ε2_at_633_nm": 1.9, "colour_CIELAB": {"L*": 76, "a*": 16, "b*": 13, "C*": 21}, "sunlight_absorbed_by_an_opaque_piece_percent": 28, "daylight_through_a_10_nm_film_percent": 62, "width_of_hyperbolic_range_eV": 0.0, "absorption_of_a_small_sphere_in_water_um2_per_um3": {"400 to 700 nm": 41, "700 to 1350 nm": 3.7}, "mean_interband_ε2_from_800_to_2500_nm": 9.5}, "structure": {"cell": {"a": 3.615, "c": 10.901}, "sites": [["Ca", "1a", 0, 0, 0], ["Ca", "2g", 0, 0, 0.3288], ["Au", "2h", 0.5, 0.5, 0.1675], ["Zn", "1d", 0.5, 0.5, 0.5]], "relaxed_in": "r²SCAN", "starting_structure": "a calculated one from the Alexandria database"}, "ground_state": {"method": "r²SCAN", "program": "dft", "energy_above_hull_meV_per_atom": 62, "magnetic_order": "none"}, "notes_on_the_results": {"notes": ["The free electrons' plasma energy is 6.26 eV (6.2 across c and 6.3 along c). The mean ε₁ first rises through zero at 4.31 eV, but with an ε₂ of 3.7 that is too damped to count as a plasmon. With such a loss a zero counts only if its width is under a fifth of its energy, and this one's width is 3.50 eV. The lowest zero that is sharp, or has little loss, is the plasmon at 10.86 eV.", "Up to 8 eV, the mean ε₂ of the transitions between bands has local peaks of 7.1 at 2.8 eV and 5.1 at 5.0 eV. It is already over 1 at 0.3 eV, the lowest energy that is looked at, so no onset is given. A clear window, in which it stays under 1 just above the plasmon, is looked for only where the plasmon lies under 5 eV.", "At 633 nm, depending on the polarisation, it reflects 70% across c and 78% along c, a contrast of 8 points.", "Between 0.5 and 5 eV, a small sphere of it in water absorbs with its most prominent peak at 2.16 eV, where its cross-section for each volume is 59 μm² per μm³ and ε is −3.0 + 3.8i for the polarisation that absorbs most. The sphere's plasmon needs ε₁ near −3.5 and a small ε₂.", "From 4.70 eV to 5.04 eV, ε₁ is negative for one polarisation and positive for another, and that is the widest of several such stretches. But to count as hyperbolic it has to be larger in size than ε₂ in both, and no such range is 0.05 eV wide. Within that stretch it comes nearest at 4.81 eV, where ε is 1.0 + 4.7i across c and −0.95 + 4.6i along c.", "The remaining notes are on the crystal's structure and ground state.", "Another structure of this formula, one from Alexandria in space group Pnma, lies 41 meV per atom below the crystal.", "Spin–orbit coupling takes the ground state's density of states at the Fermi level from 0.70 to 0.53 per eV per atom. So large a change may come from a sharp peak, and is then unreliable."]}, "run_times": {"this_property": ["r²SCAN single point with independent-particle optics (6 atoms, 432 k-points, 98 bands, k·p interpolation between the k-points): 83 s on 4 vCPUs (Intel Xeon)."]}}